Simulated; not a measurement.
{"formula": "FeV2Se4", "space_group": "C2/m", "property": "Bader charges", "method": {"name": "r²SCAN, with Bader's analysis of the density", "program": "our DFT code", "known_error": "In our tests on over 100 crystals, our DFT code's and VASP's mean charges of an element differed by 0.01 e in the median, and by about 0.3 e at most, in perchlorates, where our DFT code's match a calculation with all the electrons."}, "notes": ["A Bader charge is not an oxidation state: in a salt it's usually smaller, and in an alloy it also counts how the atoms share the space.", "Our own script averages the atoms' charges, and gives any maximum of the density on a bond between two like atoms of a non-metal or metalloid to those atoms.", "Electrons between the atoms, as in an electride, count as an atom's unless the density has a maximum there.", "The remaining notes are on the crystal's structure and ground state.", "r²SCAN can give a metal moments that are too large, or that the real one lacks, and can choose the wrong order."], "caution": "The crystal's structure or ground state is in some doubt; see the notes after the results.", "values": {"mean_charges_e": {"Fe": 1.02, "V": 1.34, "Se": -0.92}, "mean_basin_volumes_Å3": {"Fe": 11.2, "V": 10.6, "Se": 25.7}}, "structure": {"cell": {"a": 13.112, "b": 3.661, "c": 6.394, "beta": 118.18}, "sites": [["Fe", "2a", 0, 0, 0], ["V", "4i", 0.2514, 0, 0.2862], ["Se", "4i", 0.1153, 0, 0.4535], ["Se", "4i", 0.366, 0, 0.0299]], "relaxed_in": "r²SCAN", "starting_structure": "a calculated one from the Materials Project"}, "ground_state": {"method": "r²SCAN", "program": "our DFT code", "energy_above_hull_meV_per_atom": 37, "magnetic_order": "antiferromagnetic"}, "notes_on_the_results": {"notes": ["The remaining notes are on the crystal's structure and ground state.", "Another structure of this formula, one from the Materials Project in space group Cm, lies 12 meV per atom below the crystal.", "In its magnetic order, a distortion strains the crystal by up to 1.2% and shifts atoms by up to 0.05 Å, which is averaged out in the structure that is given.", "The ground state's bands, in r²SCAN, touch or overlap only slightly, and that functional can close a real gap."]}, "run_times": {"this_property": ["Our DFT code, r²SCAN single point with Bader charges (14 atoms, 384 k-points, spin-polarised): 64 s on 16 vCPUs (AMD EPYC)."]}}